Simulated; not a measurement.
{"formula": "BiSb2Te4", "space_group": "R-3m", "property": "Mössbauer parameters", "of": {"nucleus": "121Sb"}, "method": {"name": "r²SCAN+rVV10", "program": "dft", "known_error": "In our tests its isomer shifts missed 16 measured ones by 0.5 mm/s on average, and its quadrupole couplings missed 83 measured ones of various elements, three of them Sb's, by 10% in the median."}, "notes": ["The parameters are for atoms at rest. Velocities are for the γ ray of 37.13 keV. The coupling is eQVzz, for the ground level's tabulated quadrupole moment Q of −543 mb (Stone, IAEA, INDC(NDS)-0833, 2021).", "The isomer shift is against InSb, from the density at the nucleus by a straight line that is fitted to the measured shifts of 16 sites. In our tests that line put InSb itself at +0.47 mm/s, and not at zero. How well it ranks similar crystals hasn't been tested.", "Spin–orbit coupling is left out, which can move the gradients at and beside Bi, Sb and Te. In our tests it moved some heavy elements' by next to nothing, and Bi's in Bi₂Se₃ by over half."], "values": {"sites": {"Sb": {"isomer_shift_mm_per_s": -5.54, "quadrupole_coupling_mm_per_s": 2.76, "Vzz_1e21_V_per_m2": -6.3, "asymmetry": 0, "Vzz_axis": "along c"}}}, "structure": {"cell": {"a": 4.507, "c": 39.151}, "sites": [["Bi", "3a", 0, 0, 0], ["Sb", "6c", 0, 0, 0.4283], ["Te", "6c", 0, 0, 0.134], ["Te", "6c", 0, 0, 0.2875]], "relaxed_in": "r²SCAN+rVV10", "starting_structure": "a calculated one from the Alexandria database"}, "ground_state": {"method": "r²SCAN+rVV10", "program": "dft", "energy_above_hull_meV_per_atom": 78, "magnetic_order": "none"}, "notes_on_the_results": {"notes": ["By Löwdin's projections, Sb's valence shell holds 1.92 s and 2.86 p electrons, of which the p orbital along the axis of Vzz holds 0.99 electrons, and the two across it 0.93 each on average. These counts move charge from anions to cations, so they compare only between sites with like neighbours, and to about 0.03 electron. In our tests an imbalance of under 0.2 electron followed the gradient poorly. In a few test crystals an s electron was worth about −19 mm/s of shift, and a p electron +1."]}, "run_times": {"this_property": ["r²SCAN+rVV10 single point with electric field gradients, 2 runs (7 atoms): 12 s (784 k-points) and 16 s (2,000 k-points) on 16 vCPUs (AMD EPYC).", "r²SCAN+rVV10 single point (7 atoms, 432 k-points): 26 s on 4 vCPUs (AMD EPYC).", "Together these used 9.2 vCPU-minutes."]}}